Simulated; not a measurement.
{"series": "Dopants on 6.25% of the Cd sites of wurtzite CdSe (1.1×10²¹ cm⁻³)", "what_changes": "the dopant", "about": "These values are gathered from the members' own records, and the series may have further members that aren't given here. A pair of members is compared in the methods that have both. The methods disagree on it if two put it in opposite orders, each by more than any stated margin, and it's otherwise too close to tell if one is within that margin. Signs are counted likewise. A percentage is null where the mean size is within the margin. Agreement between methods doesn't show that they're right.", "quantities": [{"quantity": "free electrons for each dopant, with holes negative", "methods_and_checks": ["Plane-wave PAW calculations in VASP 6.6.1 (our patched build) of ordered supercells with the undoped lattice, on r²SCAN's structures (with rVV10 in a layered host), with no spin–orbit coupling. Our own script unfolds their bands onto the host's."], "members": [{"member": "Al", "note": "In HSE06, r²SCAN, TASK and LAK its effect on the Fermi level is uncertain.", "HSE06": 1.0, "r²SCAN": 1.0, "TASK": 1.0, "LAK": 1.0}, {"member": "Ga", "note": "In TASK its carriers are neither clearly free nor clearly bound. In HSE06, r²SCAN and LAK its effect on the Fermi level is uncertain. In TASK a band edge isn't well defined. In HSE06, r²SCAN and LAK it mixes so much with the band that its mass is rough.", "HSE06": 1.0, "r²SCAN": 1.0, "LAK": 1.0}, {"member": "In", "note": "In HSE06, r²SCAN and LAK its effect on the Fermi level is uncertain. In HSE06, r²SCAN and LAK it mixes so much with the band that its mass is rough.", "HSE06": 1.0, "r²SCAN": 1.0, "TASK": 1.0, "LAK": 1.0}], "agreement": {"margin": 0.15, "all methods": {"on_each_member's_sign": {"agree": 3, "disagree": 0}, "on_each_pair's_order": {"agree": 0, "disagree": 0, "too_close_to_tell": 3}}, "r²SCAN against HSE06": {"on_each_member's_sign": {"agree": 3, "disagree": 0}, "on_each_pair's_order": {"agree": 0, "disagree": 0, "too_close_to_tell": 3}, "mean_difference": 0.0, "mean_absolute_difference_as_percent_of_the_mean_size": 0.0, "mean_absolute_difference_in_changes_between_members_as_percent_of_their_mean_size": null}, "LAK against HSE06": {"on_each_member's_sign": {"agree": 3, "disagree": 0}, "on_each_pair's_order": {"agree": 0, "disagree": 0, "too_close_to_tell": 3}, "mean_difference": 0.0, "mean_absolute_difference_as_percent_of_the_mean_size": 0.0, "mean_absolute_difference_in_changes_between_members_as_percent_of_their_mean_size": null}, "TASK against HSE06": {"on_each_member's_sign": {"agree": 2, "disagree": 0}, "on_each_pair's_order": {"agree": 0, "disagree": 0, "too_close_to_tell": 1}, "mean_difference": 0.0, "mean_absolute_difference_as_percent_of_the_mean_size": 0.0, "mean_absolute_difference_in_changes_between_members_as_percent_of_their_mean_size": null}}}, {"quantity": "the change in the gap between the host's band edges, at the undoped lattice, in eV", "methods_and_checks": ["Plane-wave PAW calculations in VASP 6.6.1 (our patched build) of ordered supercells with the undoped lattice, on r²SCAN's structures (with rVV10 in a layered host), with no spin–orbit coupling. Our own script unfolds their bands onto the host's. None of these functionals has the carriers' dynamical screening, which narrows a real doped crystal's gap, and only the hybrid has part of their exchange. The gap's narrowing by carriers missed our check: for Si in β-Ga₂O₃ and Zn in GaAs, HSE06 gave only about 12% of that inferred from measurements, and the meta-GGAs about 5%. For 11 isovalent dopants in tetrahedral hosts and In₂O₃, HSE06's change of gap, with the lattice free, always had the measured sign, and a median error of 0.02 eV, or 18% (15 to 34% in the meta-GGAs). It missed our check on the differences between one host's dopants. The array's shape matters. For 147 dopants in two shapes of cell, scaled to one concentration, r²SCAN's change of gap differed by a median of 0.012 eV (28% of it), and for one in ten by over 0.04 eV, or more than its own size. The edges are the host's own, at Γ and at Γ, and each is the mean of any states that the dopant splits, at one k-point of the cell. Its own states, a split-off one or another valley may lie further into the gap."], "members": [{"member": "Al", "note": "In HSE06, r²SCAN, TASK and LAK its effect on the Fermi level is uncertain.", "HSE06": -0.147, "r²SCAN": -0.086, "TASK": -0.12, "LAK": -0.088}, {"member": "Ga", "note": "In TASK its carriers are neither clearly free nor clearly bound. In HSE06, r²SCAN and LAK its effect on the Fermi level is uncertain. In TASK a band edge isn't well defined. In HSE06, r²SCAN and LAK it mixes so much with the band that its mass is rough.", "HSE06": -0.375, "r²SCAN": -0.229, "LAK": -0.231}, {"member": "In", "note": "In HSE06, r²SCAN and LAK its effect on the Fermi level is uncertain. In HSE06, r²SCAN and LAK it mixes so much with the band that its mass is rough.", "HSE06": -0.29, "r²SCAN": -0.166, "TASK": -0.277, "LAK": -0.16}], "agreement": {"margin": 0.01, "all methods": {"on_each_member's_sign": {"agree": 3, "disagree": 0}, "on_each_pair's_order": {"agree": 3, "disagree": 0}}, "r²SCAN against HSE06": {"on_each_member's_sign": {"agree": 3, "disagree": 0}, "on_each_pair's_order": {"agree": 3, "disagree": 0}, "mean_difference": 0.11, "mean_absolute_difference_as_percent_of_the_mean_size": 40.8, "mean_absolute_difference_in_changes_between_members_as_percent_of_their_mean_size": 37.3}, "LAK against HSE06": {"on_each_member's_sign": {"agree": 3, "disagree": 0}, "on_each_pair's_order": {"agree": 3, "disagree": 0}, "mean_difference": 0.111, "mean_absolute_difference_as_percent_of_the_mean_size": 41.0, "mean_absolute_difference_in_changes_between_members_as_percent_of_their_mean_size": 37.3}, "TASK against HSE06": {"on_each_member's_sign": {"agree": 2, "disagree": 0}, "on_each_pair's_order": {"agree": 1, "disagree": 0}, "mean_difference": 0.02, "mean_absolute_difference_as_percent_of_the_mean_size": 9.2, "mean_absolute_difference_in_changes_between_members_as_percent_of_their_mean_size": 9.8}}}, {"quantity": "the change in the gap once the lattice is free, in eV", "methods_and_checks": ["Plane-wave PAW calculations in VASP 6.6.1 (our patched build) of ordered supercells with the undoped lattice, on r²SCAN's structures (with rVV10 in a layered host), with no spin–orbit coupling. Our own script unfolds their bands onto the host's. None of these functionals has the carriers' dynamical screening, which narrows a real doped crystal's gap, and only the hybrid has part of their exchange. The gap's narrowing by carriers missed our check: for Si in β-Ga₂O₃ and Zn in GaAs, HSE06 gave only about 12% of that inferred from measurements, and the meta-GGAs about 5%. For 11 isovalent dopants in tetrahedral hosts and In₂O₃, HSE06's change of gap, with the lattice free, always had the measured sign, and a median error of 0.02 eV, or 18% (15 to 34% in the meta-GGAs). It missed our check on the differences between one host's dopants. The array's shape matters. For 147 dopants in two shapes of cell, scaled to one concentration, r²SCAN's change of gap differed by a median of 0.012 eV (28% of it), and for one in ten by over 0.04 eV, or more than its own size. The edges are the host's own, at Γ and at Γ, and each is the mean of any states that the dopant splits, at one k-point of the cell. Its own states, a split-off one or another valley may lie further into the gap. To that is added the undoped host's change of gap, in r²SCAN, under the strain that would free the doped cell."], "members": [{"member": "Al", "note": "In HSE06, r²SCAN, TASK and LAK its effect on the Fermi level is uncertain.", "HSE06": -0.143, "r²SCAN": -0.082, "TASK": -0.116, "LAK": -0.084}, {"member": "Ga", "note": "In TASK its carriers are neither clearly free nor clearly bound. In HSE06, r²SCAN and LAK its effect on the Fermi level is uncertain. In TASK a band edge isn't well defined. In HSE06, r²SCAN and LAK it mixes so much with the band that its mass is rough.", "HSE06": -0.366, "r²SCAN": -0.22, "LAK": -0.222}, {"member": "In", "note": "In HSE06, r²SCAN and LAK its effect on the Fermi level is uncertain. In HSE06, r²SCAN and LAK it mixes so much with the band that its mass is rough.", "HSE06": -0.317, "r²SCAN": -0.193, "TASK": -0.305, "LAK": -0.188}], "agreement": {"margin": 0.01, "all methods": {"on_each_member's_sign": {"agree": 3, "disagree": 0}, "on_each_pair's_order": {"agree": 3, "disagree": 0}}, "r²SCAN against HSE06": {"on_each_member's_sign": {"agree": 3, "disagree": 0}, "on_each_pair's_order": {"agree": 3, "disagree": 0}, "mean_difference": 0.11, "mean_absolute_difference_as_percent_of_the_mean_size": 40.1, "mean_absolute_difference_in_changes_between_members_as_percent_of_their_mean_size": 38.1}, "LAK against HSE06": {"on_each_member's_sign": {"agree": 3, "disagree": 0}, "on_each_pair's_order": {"agree": 3, "disagree": 0}, "mean_difference": 0.111, "mean_absolute_difference_as_percent_of_the_mean_size": 40.2, "mean_absolute_difference_in_changes_between_members_as_percent_of_their_mean_size": 38.1}, "TASK against HSE06": {"on_each_member's_sign": {"agree": 2, "disagree": 0}, "on_each_pair's_order": {"agree": 1, "disagree": 0}, "mean_difference": 0.0195, "mean_absolute_difference_as_percent_of_the_mean_size": 8.5, "mean_absolute_difference_in_changes_between_members_as_percent_of_their_mean_size": 8.6}}}, {"quantity": "the Fermi level's depth into the conduction band, in eV", "methods_and_checks": ["Plane-wave PAW calculations in VASP 6.6.1 (our patched build) of ordered supercells with the undoped lattice, on r²SCAN's structures (with rVV10 in a layered host), with no spin–orbit coupling. Our own script unfolds their bands onto the host's. The rise of the absorption edge, or of the Fermi level over the valence edge, missed our check: for 10 donors in oxides and GaN, HSE06's was always above the measured one, by a median of 0.24 eV, or 82%, and the meta-GGAs' by 0.23 to 0.29 eV. It had the right order in 39 of the 41 pairs of one lab's samples that differ by over 0.05 eV. Between two shapes of cell, for 120 donors and acceptors in r²SCAN, the dopant's effect on the Fermi level differed by a median of 0.006 eV (2% of its depth), and for one in ten by over 0.04 eV (9%). Its effect on the mass differed by under 4% of the mass for nine in ten."], "members": [{"member": "Al", "note": "In HSE06, r²SCAN, TASK and LAK its effect on the Fermi level is uncertain.", "HSE06": 1.558, "r²SCAN": 1.476, "TASK": 1.338, "LAK": 1.396}, {"member": "Ga", "note": "In TASK its carriers are neither clearly free nor clearly bound. In HSE06, r²SCAN and LAK its effect on the Fermi level is uncertain. In TASK a band edge isn't well defined. In HSE06, r²SCAN and LAK it mixes so much with the band that its mass is rough.", "HSE06": 1.454, "r²SCAN": 1.388, "LAK": 1.311}, {"member": "In", "note": "In HSE06, r²SCAN and LAK its effect on the Fermi level is uncertain. In HSE06, r²SCAN and LAK it mixes so much with the band that its mass is rough.", "HSE06": 1.438, "r²SCAN": 1.38, "LAK": 1.299}], "agreement": {"margin": 0.03, "all methods": {"on_each_member's_sign": {"agree": 3, "disagree": 0}, "on_each_pair's_order": {"agree": 2, "disagree": 0, "too_close_to_tell": 1}}, "r²SCAN against HSE06": {"on_each_member's_sign": {"agree": 3, "disagree": 0}, "on_each_pair's_order": {"agree": 2, "disagree": 0, "too_close_to_tell": 1}, "mean_difference": -0.0687, "mean_absolute_difference_as_percent_of_the_mean_size": 4.6, "mean_absolute_difference_in_changes_between_members_as_percent_of_their_mean_size": 20.0}, "LAK against HSE06": {"on_each_member's_sign": {"agree": 3, "disagree": 0}, "on_each_pair's_order": {"agree": 2, "disagree": 0, "too_close_to_tell": 1}, "mean_difference": -0.148, "mean_absolute_difference_as_percent_of_the_mean_size": 10.0, "mean_absolute_difference_in_changes_between_members_as_percent_of_their_mean_size": 19.2}}}, {"quantity": "the electrons' optical mass, in free electron masses", "methods_and_checks": ["Plane-wave PAW calculations in VASP 6.6.1 (our patched build) of ordered supercells with the undoped lattice, on r²SCAN's structures (with rVV10 in a layered host), with no spin–orbit coupling. Our own script unfolds their bands onto the host's. The masses missed our check against measured plasma energies: for 10 pairs of host and dopant, HSE06's median error was 32%, and the meta-GGAs' 19 to 34%. In HSE06, Mo in In₂O₃ got no mass, and counts as a miss. P in Ge was within 1%, Sn in In₂O₃ about 10% too light, C in GaAs 45% too heavy, and Nb in SrTiO₃ 65% too light. Two labs' masses for Al in ZnO themselves differ by a factor of 1.8. Between two shapes of cell, for 120 donors and acceptors in r²SCAN, the dopant's effect on the Fermi level differed by a median of 0.006 eV (2% of its depth), and for one in ten by over 0.04 eV (9%). Its effect on the mass differed by under 4% of the mass for nine in ten."], "members": [{"member": "Al", "note": "In HSE06, r²SCAN, TASK and LAK its effect on the Fermi level is uncertain.", "HSE06": 0.433, "r²SCAN": 0.469, "TASK": 0.473, "LAK": 0.472}, {"member": "Ga", "note": "In TASK its carriers are neither clearly free nor clearly bound. In HSE06, r²SCAN and LAK its effect on the Fermi level is uncertain. In TASK a band edge isn't well defined. In HSE06, r²SCAN and LAK it mixes so much with the band that its mass is rough.", "HSE06": 0.433, "r²SCAN": 0.481, "LAK": 0.479}, {"member": "In", "note": "In HSE06, r²SCAN and LAK its effect on the Fermi level is uncertain. In HSE06, r²SCAN and LAK it mixes so much with the band that its mass is rough.", "HSE06": 0.457, "r²SCAN": 0.504, "LAK": 0.504}], "agreement": {"margin": 0.04, "all methods": {"on_each_member's_sign": {"agree": 3, "disagree": 0}, "on_each_pair's_order": {"agree": 0, "disagree": 0, "too_close_to_tell": 3}}, "r²SCAN against HSE06": {"on_each_member's_sign": {"agree": 3, "disagree": 0}, "on_each_pair's_order": {"agree": 0, "disagree": 0, "too_close_to_tell": 3}, "mean_difference": 0.0437, "mean_absolute_difference_as_percent_of_the_mean_size": 9.9, "mean_absolute_difference_in_changes_between_members_as_percent_of_their_mean_size": null}, "LAK against HSE06": {"on_each_member's_sign": {"agree": 3, "disagree": 0}, "on_each_pair's_order": {"agree": 0, "disagree": 0, "too_close_to_tell": 3}, "mean_difference": 0.044, "mean_absolute_difference_as_percent_of_the_mean_size": 10.0, "mean_absolute_difference_in_changes_between_members_as_percent_of_their_mean_size": null}}}, {"quantity": "the electrons' optical mass over that of the undoped host's rigid bands with as many, less one, in %", "methods_and_checks": ["Plane-wave PAW calculations in VASP 6.6.1 (our patched build) of ordered supercells with the undoped lattice, on r²SCAN's structures (with rVV10 in a layered host), with no spin–orbit coupling. Our own script unfolds their bands onto the host's. Between two shapes of cell, for 120 donors and acceptors in r²SCAN, the dopant's effect on the Fermi level differed by a median of 0.006 eV (2% of its depth), and for one in ten by over 0.04 eV (9%). Its effect on the mass differed by under 4% of the mass for nine in ten."], "members": [{"member": "Al", "note": "In HSE06, r²SCAN, TASK and LAK its effect on the Fermi level is uncertain.", "HSE06": -2.0, "r²SCAN": 0.0, "TASK": 0.0, "LAK": 0.0}, {"member": "Ga", "note": "In TASK its carriers are neither clearly free nor clearly bound. In HSE06, r²SCAN and LAK its effect on the Fermi level is uncertain. In TASK a band edge isn't well defined. In HSE06, r²SCAN and LAK it mixes so much with the band that its mass is rough.", "HSE06": -2.0, "r²SCAN": 3.0, "LAK": 2.0}, {"member": "In", "note": "In HSE06, r²SCAN and LAK its effect on the Fermi level is uncertain. In HSE06, r²SCAN and LAK it mixes so much with the band that its mass is rough.", "HSE06": 3.0, "r²SCAN": 7.0, "LAK": 7.0}], "agreement": {"margin": 8.0, "all methods": {"on_each_member's_sign": {"agree": 0, "disagree": 0, "too_close_to_tell": 3}, "on_each_pair's_order": {"agree": 0, "disagree": 0, "too_close_to_tell": 3}}, "r²SCAN against HSE06": {"on_each_member's_sign": {"agree": 0, "disagree": 0, "too_close_to_tell": 3}, "on_each_pair's_order": {"agree": 0, "disagree": 0, "too_close_to_tell": 3}, "mean_difference": 3.67, "mean_absolute_difference_as_percent_of_the_mean_size": null, "mean_absolute_difference_in_changes_between_members_as_percent_of_their_mean_size": null}, "LAK against HSE06": {"on_each_member's_sign": {"agree": 0, "disagree": 0, "too_close_to_tell": 3}, "on_each_pair's_order": {"agree": 0, "disagree": 0, "too_close_to_tell": 3}, "mean_difference": 3.33, "mean_absolute_difference_as_percent_of_the_mean_size": null, "mean_absolute_difference_in_changes_between_members_as_percent_of_their_mean_size": null}}}, {"quantity": "the rise of the vertical absorption edge with electrons, at the undoped lattice, in eV", "methods_and_checks": ["Plane-wave PAW calculations in VASP 6.6.1 (our patched build) of ordered supercells with the undoped lattice, on r²SCAN's structures (with rVV10 in a layered host), with no spin–orbit coupling. Our own script unfolds their bands onto the host's. None of these functionals has the carriers' dynamical screening, which narrows a real doped crystal's gap, and only the hybrid has part of their exchange. The rise of the absorption edge, or of the Fermi level over the valence edge, missed our check: for 10 donors in oxides and GaN, HSE06's was always above the measured one, by a median of 0.24 eV, or 82%, and the meta-GGAs' by 0.23 to 0.29 eV. It had the right order in 39 of the 41 pairs of one lab's samples that differ by over 0.05 eV."], "members": [{"member": "Al", "note": "In HSE06, r²SCAN, TASK and LAK its effect on the Fermi level is uncertain.", "HSE06": 1.481, "r²SCAN": 1.446, "TASK": 1.27, "LAK": 1.39}, {"member": "Ga", "note": "In TASK its carriers are neither clearly free nor clearly bound. In HSE06, r²SCAN and LAK its effect on the Fermi level is uncertain. In TASK a band edge isn't well defined. In HSE06, r²SCAN and LAK it mixes so much with the band that its mass is rough.", "HSE06": 1.15, "r²SCAN": 1.215, "LAK": 1.161}, {"member": "In", "note": "In HSE06, r²SCAN and LAK its effect on the Fermi level is uncertain. In HSE06, r²SCAN and LAK it mixes so much with the band that its mass is rough.", "HSE06": 1.219, "r²SCAN": 1.27, "LAK": 1.22}], "agreement": {"margin": 0.03, "all methods": {"on_each_member's_sign": {"agree": 3, "disagree": 0}, "on_each_pair's_order": {"agree": 3, "disagree": 0}}, "r²SCAN against HSE06": {"on_each_member's_sign": {"agree": 3, "disagree": 0}, "on_each_pair's_order": {"agree": 3, "disagree": 0}, "mean_difference": 0.027, "mean_absolute_difference_as_percent_of_the_mean_size": 3.9, "mean_absolute_difference_in_changes_between_members_as_percent_of_their_mean_size": 30.2}, "LAK against HSE06": {"on_each_member's_sign": {"agree": 3, "disagree": 0}, "on_each_pair's_order": {"agree": 3, "disagree": 0}, "mean_difference": -0.0263, "mean_absolute_difference_as_percent_of_the_mean_size": 2.7, "mean_absolute_difference_in_changes_between_members_as_percent_of_their_mean_size": 30.8}}}, {"quantity": "the lattice's mean linear strain over the dopants' density, in Å³", "methods_and_checks": ["r²SCAN in VASP 6.6.1 (our patched build): the stress of an ordered supercell, relaxed at the undoped lattice, over the host's stiffness. Against measured lattices, for 17 dopants in Si, Ge, diamond, GaAs, GaSb and two oxides, the median error in the strain over the dopants' density was 0.25 Å³, or 9%, with every sign right, which passed our check. In those oxides, Nb's in SrTiO₃ was 1% too large, and Sn's in In₂O₃ 37% too small. It has no layered host."], "members": [{"member": "Al", "note": "In HSE06, r²SCAN, TASK and LAK its effect on the Fermi level is uncertain.", "r²SCAN": -0.85}, {"member": "Ga", "note": "In TASK its carriers are neither clearly free nor clearly bound. In HSE06, r²SCAN and LAK its effect on the Fermi level is uncertain. In TASK a band edge isn't well defined. In HSE06, r²SCAN and LAK it mixes so much with the band that its mass is rough.", "r²SCAN": -0.74}, {"member": "In", "note": "In HSE06, r²SCAN and LAK its effect on the Fermi level is uncertain. In HSE06, r²SCAN and LAK it mixes so much with the band that its mass is rough.", "r²SCAN": 3.38}]}]}